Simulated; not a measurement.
{"material": "ZrOs on GaAs(001)", "family": "metallic compounds on III–V and II–VI semiconductors", "design": {"semiconductor": "GaAs", "face": "(001)", "contact": "ZrOs"}, "name": "ZrOs on GaAs(001)", "semiconductor": "GaAs", "semiconductor_face": "(001)", "contact": "ZrOs", "contact_structure": "relaxed from COD 1523503", "contact_space_group": "Pm-3m", "spin": "none, so any magnetic order is left out", "terminating_element": null, "segregated_element": null, "method": "Periodic cells of alternating semiconductor and contact, each with two interfaces and its own orientation of the contact, which takes the strain. The learned potential PET-MAD chose each cell's endings and arrangement. Our DFT code then relaxed all but the semiconductor's middle in r²SCAN (PAW, 480 eV). A barrier joins r²SCAN's Fermi level to the bulk's HSE06 band edges through the electrostatic potential in that middle, with spin–orbit coupling in the valence edge. It and the interface energy are means of the cell's two interfaces. The interface energy is against the bulk semiconductor and the strained contact, whose strain energy is the learned potential's, at the chemical potentials given, which are in the middle of any range that is left free, and against the pure element for any added atoms. That with no reservoir has each cell at the potentials that favour it least, of those that the two crystals allow. A relaxation has settled once its forces are under 0.12 eV/Å and the next step promises under 0.03 eV, or once they are under 0.35 eV/Å and two steps have gained under 0.03 eV.", "check_against_measurements": {"summary": "This method failed its comparison with measurements on such contacts. Against 47 published barriers of cleanly laid contacts on III–V crystals, nearly all pure metals and two on an antimony-covered face, it was 0.30 eV off (root mean square), and 0.19 eV too low on average. The difference between two contacts on one crystal was 0.22 eV off, which is worse than the 0.17 eV of predicting none, though the difference between two semiconductors under one metal did beat that. These compounds, the ordered alloys and interface energies are unchecked. So these values are this method's, and aren't known to be a real contact's.", "properties": {}}, "notes": ["arsenic's chemical potential is against its layers as r²SCAN relaxed them, which lie much further apart than in grey arsenic", "every interface is clean and at 0 K; the search lets the outer 3 to 4 Å of each crystal mix, which for a reactive metal can take up most or all of the contact, as that may be only 11 Å thick", "the search is short and can miss the lowest arrangement, and the barriers have no image lowering or band bending", "the k-mesh is shifted to leave out the zone's centre, so states at a band's very edge aren't sampled; a negative barrier means that the Fermi level lies in the band, and its size is rough", "VASP supplied the band edges' small steps from the k-mesh to the true extrema, and the spin–orbit shift"], "caution": "Some of these results are doubtful; see the notes after them.", "electron_barrier_eV": 0.41, "hole_barrier_eV": 0.81, "hse06_band_gap_eV": 1.23, "interface_energy_J_per_m2": 0.7, "interface_energy_with_no_reservoir_J_per_m2": 1.44, "values_are": "means over the cells", "cells_without_a_result": 0, "barrier_standard_error_eV": 0.08, "barrier_standard_error_is": "from the 0.14 eV by which such a contact's cells usually scatter", "chemical_potentials_against_the_elements_eV": {"Ga": -0.45, "As": -0.45, "Zr": -0.63, "Os": -0.63}, "cells": [{"contact_face": "(100)", "contact_strains_percent": [-3.1, -3.1], "area_angstrom2": 80.4, "formula": "As45Ga40Os32Zr43", "electron_barrier_eV": 0.29, "hole_barrier_eV": 0.94, "interface_energy_J_per_m2": 0.41, "rough_electron_barriers_at_the_semiconductors_upper_and_lower_faces_from_the_field_in_its_middle_eV": [0.4, 0.17], "k_mesh": [4, 4, 1], "largest_force_eV_per_angstrom": 0.084, "relaxation_settled": true, "thickest_mixed_layer_angstrom": 1.3, "contact_atoms": 75, "contact_atoms_over_3.6_angstrom_from_the_semiconductors": 51, "structure_from_the_learned_potential": {"lattice_angstrom": [[4.01, 8.019, 0.0], [-8.019, 4.01, 0.0], [-1.149, -1.014, 40.591]], "species": ["Os", "Os", "Os", "Os", "Os", "Os", "Os", "Os", "Zr", "Zr", "Zr", "Zr", "Zr", "Zr", "Zr", "Zr", "As", "As", "As", "As", "As", "As", "Zr", "Ga", "Ga", "Ga", "Ga", "Ga", "As", "As", "As", "As", "As", "Ga", "Ga", "Ga", "Ga", "Ga", "As", "As", "As", "As", "As", "Ga", "Ga", "Ga", "Ga", "Ga", "As", "As", "As", "As", "As", "Ga", "Ga", "Ga", "Ga", "Ga", "As", "As", "As", "As", "As", "Ga", "Ga", "Ga", "Ga", "Ga", "As", "As", "As", "As", "As", "Ga", "Ga", "Ga", "Ga", "Ga", "As", "As", "As", "As", "As", "Ga", "Ga", "Ga", "Ga", "Ga", "As", "As", "As", "As", "As", "Ga", "Ga", "Ga", "Ga", "Zr", "Zr", "As", "As", "Ga", "As", "As", "Zr", "Zr", "Zr", "Zr", "Zr", "Zr", "Zr", "Zr", "Os", "Os", "Os", "Os", "Os", "Os", "Os", "Os", "Zr", "Zr", "Zr", "Zr", "Zr", "Zr", "Zr", "Zr", "Os", "Os", "Os", "Os", "Os", "Os", "Os", "Os", "Zr", "Zr", "Zr", "Zr", "Zr", "Zr", "Zr", "Zr", "Os", "Os", "Os", "Os", "Os", "Os", "Os", "Os", "Zr", "Zr", "Zr", "Zr", "Zr", "Zr", "Zr", "Zr"], "cartesian_positions_angstrom": [[2.813, 6.922, -15.501], [0.824, 2.915, -15.471], [-2.17, 1.903, -15.461], [-4.176, 7.908, -15.468], [-1.153, 8.91, -15.466], [-6.18, 3.92, -15.468], [-0.162, 5.919, -15.429], [-3.14, 4.906, -15.438], [-3.217, 9.924, -13.898], [-5.136, 5.922, -13.831], [-4.163, 2.872, -13.776], [-0.223, 0.871, -13.725], [1.816, 4.918, -13.689], [-1.092, 3.906, -13.665], [-2.128, 6.928, -13.651], [0.787, 7.89, -13.574], [-2.212, 1.975, -12.078], [1.02, 2.696, -12.069], [-1.498, 9.186, -12.018], [3.29, 6.691, -11.813], [-0.135, 5.899, -11.72], [-3.803, 5.727, -11.413], [-3.739, 8.389, -10.794], [1.702, 6.135, -10.044], [-5.92, 6.024, -10.018], [-1.858, 5.819, -9.973], [-2.667, 1.978, -9.717], [-1.12, 9.956, -9.71], [-5.907, 8.082, -8.628], [-6.024, 3.994, -8.64], [-2.033, 7.92, -8.536], [1.943, 8.0, -8.489], [-1.972, 3.941, -8.463], [-4.001, 12.008, -7.164], [-4.044, 4.073, -7.123], [0.049, 3.983, -7.109], [-4.004, 8.041, -7.04], [0.011, 7.995, -7.029], [-4.032, 2.032, -5.7], [-4.021, 6.026, -5.664], [-4.0, 10.053, -5.681], [0.026, 1.977, -5.712], [0.001, 5.975, -5.669], [2.005, 6.015, -4.253], [-2.005, 2.005, -4.253], [-2.005, 6.015, -4.253], [-2.005, 10.024, -4.253], [-6.015, 6.015, -4.253], [2.005, 8.019, -2.835], [-2.005, 4.01, -2.835], [-2.005, 8.019, -2.835], [-6.015, 4.01, -2.835], [2.005, 4.01, -2.835], [-4.01, 8.019, -1.418], [4.01, 8.019, -1.418], [0.0, 4.01, -1.418], [0.0, 8.019, -1.418], [-4.01, 4.01, -1.418], [-4.01, 10.024, 0.0], [0.0, 2.005, 0.0], [0.0, 6.015, 0.0], [-4.01, 2.005, 0.0], [-4.01, 6.015, 0.0], [-2.005, 6.015, 1.418], [-2.005, 10.024, 1.418], [-6.015, 6.015, 1.418], [2.005, 6.015, 1.418], [-2.005, 2.005, 1.418], [-2.005, 8.019, 2.835], [-6.015, 4.01, 2.835], [2.005, 4.01, 2.835], [2.005, 8.019, 2.835], [-2.005, 4.01, 2.835], [0.0, 4.01, 4.253], [0.0, 8.019, 4.253], [-4.01, 4.01, 4.253], [-4.01, 8.019, 4.253], [0.0, 0.0, 4.253], [-0.02, 5.985, 5.686], [-4.033, 2.004, 5.655], [-4.044, 6.029, 5.679], [-3.959, 10.015, 5.666], [0.023, 2.032, 5.732], [2.034, 5.865, 7.005], [-2.053, 2.118, 7.054], [-2.049, 5.957, 7.09], [-1.974, 10.114, 7.131], [-5.986, 6.048, 7.201], [2.15, 7.941, 8.297], [-2.186, 8.032, 8.422], [-2.318, 4.005, 8.601], [-5.835, 4.082, 8.662], [-5.934, 8.076, 8.774], [0.037, 7.814, 9.358], [-0.195, 3.848, 9.705], [-7.955, 4.123, 9.808], [-4.085, 4.422, 10.625], [1.649, 6.017, 10.888], [-2.16, 7.89, 11.115], [-0.192, 1.97, 11.386], [-3.407, 10.413, 11.445], [-5.171, 7.14, 11.504], [-1.058, 5.364, 11.538], [0.461, 8.774, 11.598], [-2.301, 2.864, 13.201], [-3.334, 5.778, 13.246], [2.73, 7.988, 13.27], [-6.381, 4.897, 13.322], [0.63, 3.888, 13.33], [-1.315, 9.989, 13.409], [-4.409, 8.932, 13.456], [-0.233, 6.94, 13.578], [-2.329, 7.922, 15.032], [-5.345, 6.878, 15.028], [-4.328, 3.904, 15.038], [-0.315, 1.895, 15.059], [-1.329, 4.883, 15.102], [0.717, 8.958, 15.119], [-3.324, 10.942, 15.116], [1.695, 5.906, 15.144], [-4.322, 8.902, 16.756], [-3.325, 5.899, 16.717], [-0.316, 6.916, 16.791], [0.682, 3.889, 16.755], [-6.323, 4.913, 16.743], [-1.314, 9.933, 16.764], [-2.316, 2.906, 16.735], [2.707, 7.927, 16.76], [-3.32, 10.919, 18.437], [-2.321, 7.909, 18.42], [0.691, 8.918, 18.439], [1.693, 5.905, 18.433], [-5.324, 6.905, 18.424], [-4.32, 3.905, 18.425], [-1.319, 4.903, 18.434], [-0.313, 1.898, 18.433], [-4.319, 8.911, 20.096], [-3.317, 5.905, 20.098], [-0.313, 6.91, 20.113], [0.691, 3.9, 20.104], [-6.322, 4.906, 20.102], [-1.311, 9.918, 20.105], [-2.316, 2.901, 20.105], [2.698, 7.914, 20.106], [-3.317, 10.918, 21.778], [-2.315, 7.906, 21.773], [0.691, 8.913, 21.778], [1.689, 5.905, 21.766], [-5.322, 6.904, 21.778], [-4.317, 3.901, 21.778], [-1.315, 4.902, 21.776], [-0.312, 1.896, 21.776], [-4.322, 8.91, 23.419], [-3.306, 5.896, 23.466], [-0.313, 6.904, 23.479], [0.682, 3.905, 23.456], [-6.317, 4.903, 23.446], [-1.3, 9.914, 23.451], [-2.313, 2.904, 23.477], [2.689, 7.915, 23.454]]}, "structure_relaxed_in_r2scan": {"lattice_angstrom": [[4.01, 8.019, 0.0], [-8.019, 4.01, 0.0], [-1.223, -0.957, 40.602]], "species": ["Os", "Os", "Os", "Os", "Os", "Os", "Os", "Os", "Zr", "Zr", "Zr", "Zr", "Zr", "Zr", "Zr", "Zr", "As", "As", "As", "As", "As", "As", "Zr", "Ga", "Ga", "Ga", "Ga", "Ga", "As", "As", "As", "As", "As", "Ga", "Ga", "Ga", "Ga", "Ga", "As", "As", "As", "As", "As", "Ga", "Ga", "Ga", "Ga", "Ga", "As", "As", "As", "As", "As", "Ga", "Ga", "Ga", "Ga", "Ga", "As", "As", "As", "As", "As", "Ga", "Ga", "Ga", "Ga", "Ga", "As", "As", "As", "As", "As", "Ga", "Ga", "Ga", "Ga", "Ga", "As", "As", "As", "As", "As", "Ga", "Ga", "Ga", "Ga", "Ga", "As", "As", "As", "As", "As", "Ga", "Ga", "Ga", "Ga", "Zr", "Zr", "As", "As", "Ga", "As", "As", "Zr", "Zr", "Zr", "Zr", "Zr", "Zr", "Zr", "Zr", "Os", "Os", "Os", "Os", "Os", "Os", "Os", "Os", "Zr", "Zr", "Zr", "Zr", "Zr", "Zr", "Zr", "Zr", "Os", "Os", "Os", "Os", "Os", "Os", "Os", "Os", "Zr", "Zr", "Zr", "Zr", "Zr", "Zr", "Zr", "Zr", "Os", "Os", "Os", "Os", "Os", "Os", "Os", "Os", "Zr", "Zr", "Zr", "Zr", "Zr", "Zr", "Zr", "Zr"], "cartesian_positions_angstrom": [[2.877, 6.895, -15.504], [0.899, 2.881, -15.496], [-2.098, 1.872, -15.491], [-4.107, 7.888, -15.461], [-1.093, 8.878, -15.475], [-6.112, 3.884, -15.481], [-0.096, 5.886, -15.442], [-3.071, 4.883, -15.449], [-3.161, 9.922, -13.92], [-5.087, 5.894, -13.879], [-4.078, 2.808, -13.814], [-0.165, 0.876, -13.761], [1.861, 4.886, -13.724], [-1.051, 3.873, -13.723], [-2.038, 6.895, -13.709], [0.908, 7.846, -13.618], [-2.15, 1.97, -12.062], [1.087, 2.682, -12.104], [-1.445, 9.155, -12.015], [3.293, 6.621, -11.843], [-0.145, 5.852, -11.7], [-3.868, 5.776, -11.391], [-3.652, 8.395, -10.776], [1.694, 6.125, -10.062], [-5.973, 6.078, -9.987], [-1.884, 5.817, -9.989], [-2.664, 1.991, -9.736], [-1.13, 9.962, -9.679], [-5.943, 8.108, -8.58], [-6.033, 4.018, -8.613], [-2.045, 7.915, -8.495], [1.938, 7.995, -8.496], [-1.996, 3.965, -8.446], [-4.007, 12.011, -7.158], [-4.058, 4.086, -7.106], [0.024, 3.994, -7.096], [-4.025, 8.055, -7.037], [0.016, 7.993, -7.026], [-4.028, 2.037, -5.69], [-4.024, 6.04, -5.649], [-4.001, 10.06, -5.664], [0.015, 1.979, -5.699], [-0.003, 5.982, -5.654], [2.005, 6.015, -4.253], [-2.005, 2.005, -4.253], [-2.005, 6.015, -4.253], [-2.005, 10.024, -4.253], [-6.015, 6.015, -4.253], [2.005, 8.019, -2.835], [-2.005, 4.01, -2.835], [-2.005, 8.019, -2.835], [-6.015, 4.01, -2.835], [2.005, 4.01, -2.835], [-4.01, 8.019, -1.418], [4.01, 8.019, -1.418], [0.0, 4.01, -1.418], [0.0, 8.019, -1.418], [-4.01, 4.01, -1.418], [-4.01, 10.024, 0.0], [0.0, 2.005, 0.0], [0.0, 6.015, 0.0], [-4.01, 2.005, 0.0], [-4.01, 6.015, 0.0], [-2.005, 6.015, 1.418], [-2.005, 10.024, 1.418], [-6.015, 6.015, 1.418], [2.005, 6.015, 1.418], [-2.005, 2.005, 1.418], [-2.005, 8.019, 2.835], [-6.015, 4.01, 2.835], [2.005, 4.01, 2.835], [2.005, 8.019, 2.835], [-2.005, 4.01, 2.835], [0.0, 4.01, 4.253], [0.0, 8.019, 4.253], [-4.01, 4.01, 4.253], [-4.01, 8.019, 4.253], [0.0, 0.0, 4.253], [-0.03, 5.993, 5.668], [-4.054, 1.997, 5.657], [-4.014, 6.019, 5.659], [-3.952, 10.019, 5.666], [0.035, 2.007, 5.715], [2.028, 5.846, 6.995], [-2.05, 2.08, 7.028], [-2.035, 5.954, 7.108], [-1.985, 10.082, 7.188], [-5.953, 5.969, 7.172], [2.067, 7.905, 8.312], [-2.199, 8.003, 8.468], [-2.315, 3.965, 8.544], [-5.826, 4.066, 8.706], [-5.964, 7.996, 8.665], [-0.01, 7.803, 9.52], [-0.204, 3.814, 9.667], [-8.01, 4.202, 9.783], [-3.988, 4.38, 10.738], [2.162, 5.839, 10.699], [-2.368, 8.049, 11.204], [-0.269, 2.034, 11.417], [-3.311, 10.576, 11.509], [-5.141, 7.078, 11.531], [-0.618, 5.78, 11.118], [0.407, 8.96, 11.616], [-2.322, 2.823, 13.281], [-3.306, 5.781, 13.233], [2.72, 7.974, 13.264], [-6.422, 4.95, 13.283], [0.628, 3.938, 13.3], [-1.342, 10.036, 13.44], [-4.379, 8.954, 13.447], [-0.233, 6.983, 13.498], [-2.322, 7.93, 15.02], [-5.344, 6.908, 14.986], [-4.332, 3.942, 15.016], [-0.318, 1.924, 15.045], [-1.331, 4.907, 15.013], [0.705, 8.979, 15.093], [-3.337, 10.965, 15.088], [1.681, 5.935, 15.077], [-4.332, 8.928, 16.728], [-3.322, 5.928, 16.68], [-0.324, 6.94, 16.745], [0.675, 3.926, 16.705], [-6.33, 4.943, 16.706], [-1.326, 9.956, 16.741], [-2.32, 2.933, 16.716], [2.696, 7.942, 16.727], [-3.324, 10.95, 18.41], [-2.329, 7.935, 18.397], [0.684, 8.944, 18.409], [1.685, 5.93, 18.403], [-5.329, 6.932, 18.394], [-4.325, 3.936, 18.403], [-1.323, 4.932, 18.399], [-0.316, 1.927, 18.404], [-4.33, 8.936, 20.08], [-3.324, 5.93, 20.078], [-0.319, 6.934, 20.09], [0.681, 3.926, 20.08], [-6.332, 4.932, 20.08], [-1.322, 9.943, 20.088], [-2.323, 2.926, 20.09], [2.688, 7.937, 20.083], [-3.326, 10.944, 21.76], [-2.323, 7.932, 21.759], [0.684, 8.939, 21.758], [1.682, 5.932, 21.751], [-5.33, 6.931, 21.761], [-4.325, 3.929, 21.762], [-1.322, 4.931, 21.757], [-0.318, 1.923, 21.759], [-4.333, 8.939, 23.42], [-3.317, 5.927, 23.466], [-0.318, 6.929, 23.465], [0.677, 3.928, 23.456], [-6.326, 4.924, 23.434], [-1.316, 9.94, 23.453], [-2.324, 2.931, 23.463], [2.686, 7.94, 23.448]]}}, {"contact_face": "(111)", "contact_strains_percent": [4.0, 0.0], "area_angstrom2": 96.5, "formula": "As54Ga48Os28Zr37", "electron_barrier_eV": 0.42, "hole_barrier_eV": 0.81, "interface_energy_J_per_m2": 0.72, "k_mesh": [4, 2, 1], "largest_force_eV_per_angstrom": 0.119, "relaxation_settled": true, "thickest_mixed_layer_angstrom": 1.0, "contact_atoms": 65, "contact_atoms_over_3.6_angstrom_from_the_semiconductors": 37, "structure_from_the_learned_potential": {"lattice_angstrom": [[-8.019, 0.0, 0.0], [-4.01, -12.029, 0.0], [2.852, 3.674, 36.642]], "species": ["Os", "Os", "Os", "Os", "Os", "Zr", "Zr", "Zr", "Zr", "Zr", "Os", "Os", "Os", "As", "Zr", "Zr", "Zr", "Zr", "Zr", "As", "As", "As", "As", "As", "Ga", "Ga", "Ga", "Ga", "Ga", "Ga", "As", "As", "As", "As", "As", "As", "Ga", "Ga", "Ga", "Ga", "Ga", "Ga", "As", "As", "As", "As", "As", "As", "Ga", "Ga", "Ga", "Ga", "Ga", "Ga", "As", "As", "As", "As", "As", "As", "Ga", "Ga", "Ga", "Ga", "Ga", "Ga", "As", "As", "As", "As", "As", "As", "Ga", "Ga", "Ga", "Ga", "Ga", "Ga", "As", "As", "As", "As", "As", "As", "Ga", "Ga", "Ga", "Ga", "Ga", "Ga", "As", "As", "As", "As", "As", "As", "Ga", "Ga", "Ga", "Ga", "Ga", "Ga", "As", "As", "As", "As", "As", "As", "Ga", "Ga", "Ga", "Ga", "Ga", "Ga", "As", "As", "As", "As", "As", "Zr", "Zr", "As", "Zr", "Zr", "Zr", "Zr", "Zr", "Os", "Os", "Os", "Os", "Os", "Zr", "Zr", "Zr", "Zr", "Zr", "Os", "Os", "Os", "Os", "Os", "Zr", "Zr", "Zr", "Zr", "Zr", "Os", "Os", "Os", "Os", "Os", "Zr", "Zr", "Zr", "Zr", "Zr", "Os", "Os", "Os", "Os", "Os", "Zr", "Zr", "Zr", "Zr", "Zr"], "cartesian_positions_angstrom": [[-10.129, -7.317, -15.35], [-2.105, -2.457, -15.323], [-6.096, -9.695, -15.282], [-6.157, -4.795, -15.262], [-6.024, -0.049, -15.268], [-3.43, -9.892, -14.395], [-3.501, -4.869, -14.454], [-7.308, -12.037, -14.349], [-7.589, -7.12, -14.354], [-7.473, -2.386, -14.331], [-8.919, -4.835, -13.656], [-4.738, -2.385, -13.609], [-8.792, -9.563, -13.602], [-5.166, -6.475, -13.038], [-6.045, -9.027, -12.671], [-10.422, -7.401, -12.658], [-2.119, -2.843, -12.599], [-5.892, -0.122, -12.393], [-6.384, -4.184, -12.023], [-3.683, -9.962, -11.594], [-8.396, -6.02, -11.535], [-7.978, -10.502, -11.438], [-7.954, -1.774, -11.39], [-4.358, -2.186, -11.187], [-5.043, -6.05, -10.269], [-5.805, -10.103, -9.978], [-2.415, -6.028, -9.955], [-9.883, -9.975, -9.859], [-2.056, -1.949, -9.845], [-6.217, -2.033, -9.599], [-5.895, -7.969, -8.731], [-6.099, -4.202, -8.576], [-2.043, -4.031, -8.534], [-6.027, -12.002, -8.469], [-9.948, -7.972, -8.494], [-10.076, -11.965, -8.405], [-7.885, -7.984, -7.178], [-3.996, -8.045, -7.135], [-4.068, -4.001, -7.129], [-8.055, -4.076, -7.094], [-8.041, -12.008, -7.032], [-4.048, -12.027, -6.994], [-8.009, -6.048, -5.674], [-8.025, -2.049, -5.68], [-4.014, -6.02, -5.711], [-4.017, -2.013, -5.683], [-7.996, -9.977, -5.698], [-4.02, -10.005, -5.657], [-6.015, -10.024, -4.253], [-6.015, -6.015, -4.253], [-10.024, -10.024, -4.253], [-10.024, -6.015, -4.253], [-2.005, -2.005, -4.253], [-6.015, -2.005, -4.253], [-6.015, -8.019, -2.835], [-6.015, -4.01, -2.835], [-10.024, -8.019, -2.835], [-2.005, -4.01, -2.835], [-2.005, 0.0, -2.835], [-6.015, 0.0, -2.835], [-4.01, -12.029, -1.418], [-4.01, -8.019, -1.418], [-8.019, -12.029, -1.418], [-8.019, -8.019, -1.418], [-8.019, -4.01, -1.418], [-4.01, -4.01, -1.418], [-4.01, -10.024, 0.0], [-4.01, -6.015, 0.0], [-8.019, -10.024, 0.0], [-8.019, -6.015, 0.0], [-8.019, -2.005, 0.0], [-4.01, -2.005, 0.0], [-6.015, -2.005, 1.418], [-10.024, -10.024, 1.418], [-2.005, -2.005, 1.418], [-6.015, -10.024, 1.418], [-6.015, -6.015, 1.418], [-2.005, -6.015, 1.418], [-10.024, -12.029, 2.835], [-10.024, -8.019, 2.835], [-6.015, -12.029, 2.835], [-6.015, -8.019, 2.835], [-6.015, -4.01, 2.835], [-2.005, -4.01, 2.835], [-4.01, -4.01, 4.253], [-8.019, -12.029, 4.253], [-8.019, -4.01, 4.253], [-4.01, -12.029, 4.253], [-4.01, -8.019, 4.253], [-8.019, -8.019, 4.253], [-4.005, -1.999, 5.706], [-8.044, -10.015, 5.671], [-8.042, -2.015, 5.67], [-4.007, -10.031, 5.706], [-3.94, -6.015, 5.695], [-8.075, -6.015, 5.644], [-6.043, -6.012, 6.919], [-6.053, -2.006, 7.074], [-6.054, -10.016, 7.074], [-1.988, -1.967, 7.136], [-10.011, -10.057, 7.136], [-9.966, -6.015, 7.228], [-5.97, -4.097, 8.385], [-5.966, -7.926, 8.386], [-6.075, -0.06, 8.561], [-6.076, -11.966, 8.56], [-1.892, -3.938, 8.656], [-9.908, -8.09, 8.659], [-4.016, -7.307, 9.754], [-4.025, -4.714, 9.757], [-4.079, -11.541, 9.952], [-4.076, -0.482, 9.952], [-7.688, -4.157, 10.104], [-7.677, -7.839, 10.111], [-9.437, -6.015, 11.419], [-4.623, -2.867, 11.451], [-4.623, -9.159, 11.445], [-0.553, -1.252, 11.599], [-8.573, -10.78, 11.598], [-9.965, -8.533, 11.6], [-1.949, -3.497, 11.608], [-6.537, -6.01, 12.003], [-3.774, -6.019, 12.697], [-6.986, -3.434, 12.832], [-6.985, -8.589, 12.833], [-3.202, -0.924, 12.926], [-11.219, -11.107, 12.924], [-8.514, -6.016, 13.732], [-4.429, -3.49, 13.939], [-4.428, -8.545, 13.933], [-0.531, -1.245, 14.042], [-8.548, -10.787, 14.039], [-1.844, -3.638, 14.784], [-9.86, -8.39, 14.776], [-5.893, -6.008, 14.794], [-5.824, -10.837, 14.914], [-5.824, -1.195, 14.92], [-3.207, -6.016, 15.662], [-7.2, -3.626, 15.718], [-7.195, -8.402, 15.711], [-11.195, -10.847, 15.774], [-3.177, -1.186, 15.782], [-4.519, -8.398, 16.682], [-8.562, -6.011, 16.642], [-4.521, -3.62, 16.7], [-0.543, -1.234, 16.756], [-8.548, -10.8, 16.747], [-5.886, -6.013, 17.576], [-1.878, -3.634, 17.634], [-5.882, -1.216, 17.616], [-5.881, -10.807, 17.622], [-9.886, -8.4, 17.602], [-11.238, -10.796, 18.54], [-7.22, -8.389, 18.523], [-3.201, -6.004, 18.529], [-7.255, -3.632, 18.538], [-3.215, -1.228, 18.591], [-4.546, -8.406, 19.51], [-8.582, -6.028, 19.473], [-4.559, -3.605, 19.503], [-0.582, -1.225, 19.484], [-8.584, -10.786, 19.507], [-5.921, -1.164, 20.33], [-5.919, -10.78, 20.359], [-9.899, -8.434, 20.427], [-5.896, -5.996, 20.363], [-1.922, -3.67, 20.586]]}, "structure_relaxed_in_r2scan": {"lattice_angstrom": [[-8.019, 0.0, 0.0], [-4.01, -12.029, 0.0], [2.864, 3.683, 36.664]], "species": ["Os", "Os", "Os", "Os", "Os", "Zr", "Zr", "Zr", "Zr", "Zr", "Os", "Os", "Os", "As", "Zr", "Zr", "Zr", "Zr", "Zr", "As", "As", "As", "As", "As", "Ga", "Ga", "Ga", "Ga", "Ga", "Ga", "As", "As", "As", "As", "As", "As", "Ga", "Ga", "Ga", "Ga", "Ga", "Ga", "As", "As", "As", "As", "As", "As", "Ga", "Ga", "Ga", "Ga", "Ga", "Ga", "As", "As", "As", "As", "As", "As", "Ga", "Ga", "Ga", "Ga", "Ga", "Ga", "As", "As", "As", "As", "As", "As", "Ga", "Ga", "Ga", "Ga", "Ga", "Ga", "As", "As", "As", "As", "As", "As", "Ga", "Ga", "Ga", "Ga", "Ga", "Ga", "As", "As", "As", "As", "As", "As", "Ga", "Ga", "Ga", "Ga", "Ga", "Ga", "As", "As", "As", "As", "As", "As", "Ga", "Ga", "Ga", "Ga", "Ga", "Ga", "As", "As", "As", "As", "As", "Zr", "Zr", "As", "Zr", "Zr", "Zr", "Zr", "Zr", "Os", "Os", "Os", "Os", "Os", "Zr", "Zr", "Zr", "Zr", "Zr", "Os", "Os", "Os", "Os", "Os", "Zr", "Zr", "Zr", "Zr", "Zr", "Os", "Os", "Os", "Os", "Os", "Zr", "Zr", "Zr", "Zr", "Zr", "Os", "Os", "Os", "Os", "Os", "Zr", "Zr", "Zr", "Zr", "Zr"], "cartesian_positions_angstrom": [[-10.15, -7.307, -15.373], [-2.1, -2.455, -15.342], [-6.104, -9.667, -15.294], [-6.159, -4.796, -15.318], [-6.058, -0.069, -15.28], [-3.4, -9.866, -14.423], [-3.518, -4.862, -14.441], [-7.364, -12.034, -14.393], [-7.588, -7.136, -14.405], [-7.445, -2.404, -14.353], [-8.93, -4.791, -13.635], [-4.718, -2.399, -13.626], [-8.818, -9.488, -13.601], [-5.192, -6.526, -13.047], [-6.032, -9.111, -12.684], [-10.419, -7.376, -12.673], [-2.126, -2.756, -12.67], [-5.917, -0.173, -12.431], [-6.369, -4.208, -12.055], [-3.559, -9.899, -11.68], [-8.412, -6.023, -11.52], [-7.962, -10.604, -11.473], [-7.952, -1.783, -11.372], [-4.38, -2.212, -11.175], [-5.096, -6.014, -10.22], [-5.762, -10.093, -10.002], [-2.472, -5.99, -9.968], [-9.832, -9.976, -9.893], [-2.059, -1.981, -9.816], [-6.23, -2.047, -9.584], [-5.891, -7.971, -8.697], [-6.097, -4.191, -8.497], [-2.048, -4.042, -8.489], [-6.016, -11.997, -8.476], [-9.937, -7.965, -8.509], [-10.071, -11.962, -8.41], [-7.892, -7.986, -7.18], [-3.975, -8.055, -7.142], [-4.071, -3.989, -7.096], [-8.063, -4.078, -7.065], [-8.034, -11.996, -7.044], [-4.042, -12.026, -7.004], [-8.015, -6.055, -5.651], [-8.027, -2.042, -5.665], [-4.012, -6.027, -5.694], [-4.013, -1.997, -5.664], [-7.997, -9.973, -5.684], [-4.017, -10.004, -5.648], [-6.015, -10.024, -4.253], [-6.015, -6.015, -4.253], [-10.024, -10.024, -4.253], [-10.024, -6.015, -4.253], [-2.005, -2.005, -4.253], [-6.015, -2.005, -4.253], [-6.015, -8.019, -2.835], [-6.015, -4.01, -2.835], [-10.024, -8.019, -2.835], [-2.005, -4.01, -2.835], [-2.005, 0.0, -2.835], [-6.015, 0.0, -2.835], [-4.01, -12.029, -1.418], [-4.01, -8.019, -1.418], [-8.019, -12.029, -1.418], [-8.019, -8.019, -1.418], [-8.019, -4.01, -1.418], [-4.01, -4.01, -1.418], [-4.01, -10.024, 0.0], [-4.01, -6.015, 0.0], [-8.019, -10.024, 0.0], [-8.019, -6.015, 0.0], [-8.019, -2.005, 0.0], [-4.01, -2.005, 0.0], [-6.015, -2.005, 1.418], [-10.024, -10.024, 1.418], [-2.005, -2.005, 1.418], [-6.015, -10.024, 1.418], [-6.015, -6.015, 1.418], [-2.005, -6.015, 1.418], [-10.024, -12.029, 2.835], [-10.024, -8.019, 2.835], [-6.015, -12.029, 2.835], [-6.015, -8.019, 2.835], [-6.015, -4.01, 2.835], [-2.005, -4.01, 2.835], [-4.01, -4.01, 4.253], [-8.019, -12.029, 4.253], [-8.019, -4.01, 4.253], [-4.01, -12.029, 4.253], [-4.01, -8.019, 4.253], [-8.019, -8.019, 4.253], [-4.021, -1.997, 5.701], [-8.054, -10.016, 5.671], [-8.053, -2.014, 5.671], [-4.021, -10.033, 5.701], [-3.929, -6.015, 5.674], [-8.067, -6.014, 5.632], [-6.025, -6.016, 6.913], [-6.065, -2.019, 7.09], [-6.066, -10.013, 7.09], [-2.009, -1.995, 7.137], [-10.029, -10.038, 7.138], [-9.96, -6.015, 7.22], [-5.964, -4.107, 8.396], [-5.964, -7.926, 8.395], [-6.099, -0.038, 8.559], [-6.099, -11.997, 8.557], [-1.877, -3.962, 8.632], [-9.895, -8.07, 8.63], [-4.018, -7.309, 9.766], [-4.018, -4.724, 9.77], [-4.108, -11.564, 9.961], [-4.107, -0.472, 9.96], [-7.639, -4.25, 10.16], [-7.638, -7.785, 10.16], [-9.44, -6.019, 11.412], [-4.662, -2.83, 11.478], [-4.66, -9.206, 11.471], [-0.61, -1.24, 11.637], [-8.627, -10.797, 11.637], [-9.981, -8.534, 11.533], [-1.964, -3.505, 11.541], [-6.504, -6.019, 11.967], [-3.765, -6.017, 12.667], [-7.015, -3.416, 12.848], [-7.009, -8.623, 12.844], [-3.173, -0.975, 12.943], [-11.192, -11.053, 12.942], [-8.517, -6.016, 13.714], [-4.413, -3.466, 13.922], [-4.417, -8.56, 13.92], [-0.506, -1.223, 14.049], [-8.529, -10.805, 14.05], [-1.823, -3.649, 14.774], [-9.843, -8.38, 14.764], [-5.877, -6.015, 14.752], [-5.821, -10.836, 14.894], [-5.821, -1.192, 14.889], [-3.203, -6.016, 15.655], [-7.177, -3.618, 15.709], [-7.179, -8.409, 15.716], [-11.18, -10.838, 15.751], [-3.163, -1.184, 15.759], [-4.514, -8.391, 16.679], [-8.537, -6.007, 16.626], [-4.515, -3.625, 16.684], [-0.527, -1.222, 16.751], [-8.536, -10.806, 16.757], [-5.876, -6.011, 17.556], [-1.859, -3.635, 17.61], [-5.871, -1.207, 17.603], [-5.87, -10.812, 17.61], [-9.877, -8.396, 17.604], [-11.235, -10.791, 18.532], [-7.219, -8.382, 18.526], [-3.202, -6.011, 18.524], [-7.237, -3.617, 18.53], [-3.213, -1.237, 18.574], [-4.542, -8.399, 19.508], [-8.568, -6.02, 19.448], [-4.551, -3.61, 19.47], [-0.569, -1.206, 19.483], [-8.578, -10.791, 19.504], [-5.925, -1.151, 20.353], [-5.91, -10.802, 20.335], [-9.892, -8.425, 20.449], [-5.896, -5.994, 20.378], [-1.908, -3.668, 20.531]]}}, {"contact_face": "(110)", "contact_strains_percent": [6.1, 0.0], "area_angstrom2": 96.5, "formula": "As54Ga48Os30Zr37", "electron_barrier_eV": 0.53, "hole_barrier_eV": 0.7, "interface_energy_J_per_m2": 0.97, "k_mesh": [4, 2, 1], "largest_force_eV_per_angstrom": 0.123, "relaxation_settled": true, "thickest_mixed_layer_angstrom": 2.4, "contact_atoms": 67, "contact_atoms_over_3.6_angstrom_from_the_semiconductors": 35, "structure_from_the_learned_potential": {"lattice_angstrom": [[8.019, 0.0, 0.0], [0.0, 12.029, 0.0], [1.547, -2.039, 36.628]], "species": ["Os", "Os", "Os", "Os", "Zr", "Os", "Zr", "Zr", "Zr", "Zr", "Zr", "Os", "As", "As", "Os", "Zr", "Zr", "Zr", "Zr", "Zr", "As", "Os", "As", "As", "As", "Ga", "Zr", "Ga", "Ga", "Ga", "Ga", "Ga", "As", "As", "As", "As", "As", "As", "Ga", "Ga", "Ga", "Ga", "Ga", "Ga", "As", "As", "As", "As", "As", "As", "Ga", "Ga", "Ga", "Ga", "Ga", "Ga", "As", "As", "As", "As", "As", "As", "Ga", "Ga", "Ga", "Ga", "Ga", "Ga", "As", "As", "As", "As", "As", "As", "Ga", "Ga", "Ga", "Ga", "Ga", "Ga", "As", "As", "As", "As", "As", "As", "Ga", "Ga", "Ga", "Ga", "Ga", "Ga", "As", "As", "As", "As", "As", "As", "Ga", "Ga", "Ga", "Ga", "Ga", "Ga", "As", "As", "As", "As", "As", "As", "Ga", "Ga", "Ga", "Ga", "Ga", "Ga", "Zr", "As", "As", "As", "As", "As", "Zr", "As", "Zr", "Os", "Os", "Zr", "Zr", "Zr", "Os", "Zr", "Os", "Os", "Os", "Zr", "Os", "Zr", "Os", "Zr", "Os", "Os", "Zr", "Zr", "Zr", "Zr", "Zr", "Zr", "Zr", "Zr", "Zr", "Os", "Os", "Os", "Os", "Os", "Os", "Zr", "Zr", "Zr", "Zr", "Zr", "Zr", "Os", "Os", "Os", "Os", "Os", "Os"], "cartesian_positions_angstrom": [[7.456, 4.926, -14.803], [4.88, 0.886, -14.757], [2.14, 9.069, -14.706], [2.135, 2.93, -14.72], [2.213, 11.974, -14.652], [4.798, 6.949, -14.64], [2.153, 5.956, -14.576], [7.52, 7.853, -14.548], [4.709, 3.931, -14.535], [4.889, 10.066, -14.437], [7.475, 2.054, -14.48], [7.561, 11.061, -14.586], [0.591, 9.732, -12.761], [5.626, 7.783, -12.378], [1.289, 1.112, -12.379], [4.002, 1.177, -12.313], [6.832, 5.179, -12.334], [1.879, 3.697, -12.193], [2.951, 8.51, -12.23], [6.906, 11.77, -12.036], [1.316, 6.314, -11.919], [3.934, 5.978, -11.927], [4.575, 3.69, -11.817], [7.397, 2.504, -11.6], [4.352, 10.646, -11.412], [1.892, 11.256, -10.873], [7.839, 8.153, -10.738], [2.422, 1.839, -9.944], [5.653, 6.082, -9.936], [5.504, 2.001, -9.879], [6.152, 10.174, -9.756], [2.714, 6.025, -9.722], [1.962, 8.138, -8.724], [2.023, 3.94, -8.614], [5.945, 4.04, -8.521], [2.057, 11.956, -8.475], [6.002, 8.068, -8.477], [6.082, 0.105, -8.381], [8.008, 3.99, -7.176], [0.068, 7.979, -7.098], [3.978, 3.978, -7.083], [3.881, 8.065, -7.119], [4.032, 11.995, -7.052], [0.076, 0.021, -7.037], [4.001, 1.988, -5.659], [3.986, 6.024, -5.709], [4.007, 10.012, -5.654], [8.037, 2.033, -5.669], [8.028, 5.975, -5.703], [8.032, 10.004, -5.685], [6.015, 10.024, -4.253], [6.015, 2.005, -4.253], [6.015, 6.015, -4.253], [2.005, 10.024, -4.253], [2.005, 2.005, -4.253], [2.005, 6.015, -4.253], [6.015, 0.0, -2.835], [6.015, 4.01, -2.835], [6.015, 8.019, -2.835], [2.005, 12.029, -2.835], [2.005, 4.01, -2.835], [2.005, 8.019, -2.835], [0.0, 8.019, -1.418], [0.0, 0.0, -1.418], [0.0, 4.01, -1.418], [4.01, 8.019, -1.418], [4.01, 0.0, -1.418], [4.01, 4.01, -1.418], [0.0, 10.024, 0.0], [0.0, 2.005, 0.0], [0.0, 6.015, 0.0], [4.01, 10.024, 0.0], [4.01, 2.005, 0.0], [4.01, 6.015, 0.0], [2.005, 6.015, 1.418], [2.005, 10.024, 1.418], [2.005, 2.005, 1.418], [6.015, 6.015, 1.418], [6.015, 10.024, 1.418], [6.015, 2.005, 1.418], [2.005, 8.019, 2.835], [2.005, 12.029, 2.835], [2.005, 4.01, 2.835], [6.015, 8.019, 2.835], [6.015, 12.029, 2.835], [6.015, 4.01, 2.835], [4.01, 4.01, 4.253], [4.01, 8.019, 4.253], [4.01, 0.0, 4.253], [8.019, 4.01, 4.253], [8.019, 8.019, 4.253], [8.019, 0.0, 4.253], [4.038, 6.044, 5.692], [4.035, 10.01, 5.722], [4.019, 1.989, 5.628], [8.002, 6.031, 5.637], [8.018, 10.029, 5.745], [7.98, 1.984, 5.674], [2.01, 1.995, 6.982], [1.977, 6.152, 7.013], [5.969, 1.873, 7.093], [6.067, 6.134, 7.116], [2.041, 9.992, 7.16], [6.008, 9.968, 7.208], [5.851, 3.991, 8.262], [1.936, 4.044, 8.391], [2.29, 0.135, 8.534], [1.898, 7.965, 8.628], [6.004, 11.952, 8.665], [6.069, 8.045, 8.77], [7.805, 4.016, 9.645], [0.185, 11.898, 9.736], [4.008, 4.728, 9.787], [3.925, 7.255, 9.817], [0.076, 7.905, 10.431], [4.132, 11.881, 10.48], [2.228, 2.346, 10.559], [4.742, 2.425, 11.014], [1.446, 10.18, 10.961], [6.798, 5.696, 11.07], [7.776, 1.934, 11.099], [3.088, 7.407, 12.232], [3.59, 10.196, 12.671], [6.408, 10.291, 12.889], [0.891, 5.828, 12.884], [3.515, 1.067, 12.908], [0.737, 8.796, 12.882], [0.864, 0.014, 12.938], [6.044, 7.605, 12.946], [3.672, 4.166, 12.972], [1.066, 2.988, 13.061], [6.249, 2.064, 13.162], [6.341, 4.785, 13.291], [2.354, 10.939, 15.083], [7.69, 6.914, 15.186], [2.418, 7.906, 15.047], [5.077, 8.962, 15.19], [2.354, 1.947, 15.222], [2.324, 4.924, 15.276], [5.06, 11.93, 15.119], [4.955, 2.954, 15.316], [7.705, 0.977, 15.287], [7.736, 9.872, 15.238], [4.999, 5.908, 15.342], [7.718, 3.94, 15.369], [6.353, 1.891, 17.521], [6.376, 7.952, 17.508], [3.681, 3.919, 17.541], [1.027, 11.927, 17.479], [3.709, 9.938, 17.408], [1.037, 5.976, 17.501], [1.025, 2.921, 17.533], [1.051, 8.924, 17.429], [6.349, 4.962, 17.536], [3.7, 0.87, 17.45], [6.374, 10.941, 17.453], [3.675, 6.973, 17.476], [5.033, 11.928, 19.702], [5.064, 5.96, 19.794], [2.343, 1.893, 19.721], [7.722, 9.955, 19.748], [2.364, 7.948, 19.692], [7.678, 3.93, 19.758], [7.695, 0.89, 19.751], [7.735, 6.953, 19.836], [5.015, 2.916, 19.774], [2.354, 10.914, 19.733], [5.062, 8.916, 19.736], [2.372, 4.967, 19.783]]}, "structure_relaxed_in_r2scan": {"lattice_angstrom": [[8.019, 0.0, 0.0], [0.0, 12.029, 0.0], [1.571, -1.998, 36.661]], "species": ["Os", "Os", "Os", "Os", "Zr", "Os", "Zr", "Zr", "Zr", "Zr", "Zr", "Os", "As", "As", "Os", "Zr", "Zr", "Zr", "Zr", "Zr", "As", "Os", "As", "As", "As", "Ga", "Zr", "Ga", "Ga", "Ga", "Ga", "Ga", "As", "As", "As", "As", "As", "As", "Ga", "Ga", "Ga", "Ga", "Ga", "Ga", "As", "As", "As", "As", "As", "As", "Ga", "Ga", "Ga", "Ga", "Ga", "Ga", "As", "As", "As", "As", "As", "As", "Ga", "Ga", "Ga", "Ga", "Ga", "Ga", "As", "As", "As", "As", "As", "As", "Ga", "Ga", "Ga", "Ga", "Ga", "Ga", "As", "As", "As", "As", "As", "As", "Ga", "Ga", "Ga", "Ga", "Ga", "Ga", "As", "As", "As", "As", "As", "As", "Ga", "Ga", "Ga", "Ga", "Ga", "Ga", "As", "As", "As", "As", "As", "As", "Ga", "Ga", "Ga", "Ga", "Ga", "Ga", "Zr", "As", "As", "As", "As", "As", "Zr", "As", "Zr", "Os", "Os", "Zr", "Zr", "Zr", "Os", "Zr", "Os", "Os", "Os", "Zr", "Os", "Zr", "Os", "Zr", "Os", "Os", "Zr", "Zr", "Zr", "Zr", "Zr", "Zr", "Zr", "Zr", "Zr", "Os", "Os", "Os", "Os", "Os", "Os", "Zr", "Zr", "Zr", "Zr", "Zr", "Zr", "Os", "Os", "Os", "Os", "Os", "Os"], "cartesian_positions_angstrom": [[7.503, 4.946, -14.787], [4.882, 0.944, -14.796], [2.177, 9.136, -14.7], [2.178, 2.956, -14.69], [2.22, 12.009, -14.634], [4.853, 7.01, -14.643], [2.221, 5.993, -14.572], [7.55, 7.888, -14.539], [4.755, 3.958, -14.549], [4.913, 10.135, -14.463], [7.49, 2.064, -14.465], [7.587, 11.067, -14.626], [0.62, 9.722, -12.758], [5.677, 7.791, -12.362], [1.374, 1.135, -12.352], [4.038, 1.248, -12.357], [6.846, 5.224, -12.329], [1.86, 3.733, -12.182], [3.019, 8.527, -12.26], [7.008, 11.784, -12.016], [1.338, 6.357, -11.944], [3.977, 6.049, -11.95], [4.598, 3.753, -11.863], [7.352, 2.481, -11.58], [4.424, 10.71, -11.498], [1.946, 11.242, -10.897], [7.846, 8.136, -10.719], [2.575, 1.828, -9.911], [5.712, 6.078, -9.91], [5.41, 2.045, -9.809], [6.156, 10.167, -9.788], [2.79, 6.051, -9.73], [1.96, 8.147, -8.716], [2.043, 3.948, -8.641], [5.928, 4.056, -8.469], [2.047, 11.917, -8.486], [5.964, 8.083, -8.453], [6.077, 0.098, -8.391], [8.025, 3.984, -7.19], [0.054, 7.979, -7.107], [3.959, 3.994, -7.051], [3.858, 8.083, -7.106], [4.025, 11.985, -7.062], [0.072, 0.013, -7.051], [3.997, 1.984, -5.652], [3.979, 6.043, -5.692], [4.008, 10.022, -5.635], [8.038, 2.029, -5.673], [8.028, 5.972, -5.701], [8.03, 10.002, -5.677], [6.015, 10.024, -4.253], [6.015, 2.005, -4.253], [6.015, 6.015, -4.253], [2.005, 10.024, -4.253], [2.005, 2.005, -4.253], [2.005, 6.015, -4.253], [6.015, 0.0, -2.835], [6.015, 4.01, -2.835], [6.015, 8.019, -2.835], [2.005, 12.029, -2.835], [2.005, 4.01, -2.835], [2.005, 8.019, -2.835], [0.0, 8.019, -1.418], [0.0, 0.0, -1.418], [0.0, 4.01, -1.418], [4.01, 8.019, -1.418], [4.01, 0.0, -1.418], [4.01, 4.01, -1.418], [0.0, 10.024, 0.0], [0.0, 2.005, 0.0], [0.0, 6.015, 0.0], [4.01, 10.024, 0.0], [4.01, 2.005, 0.0], [4.01, 6.015, 0.0], [2.005, 6.015, 1.418], [2.005, 10.024, 1.418], [2.005, 2.005, 1.418], [6.015, 6.015, 1.418], [6.015, 10.024, 1.418], [6.015, 2.005, 1.418], [2.005, 8.019, 2.835], [2.005, 12.029, 2.835], [2.005, 4.01, 2.835], [6.015, 8.019, 2.835], [6.015, 12.029, 2.835], [6.015, 4.01, 2.835], [4.01, 4.01, 4.253], [4.01, 8.019, 4.253], [4.01, 0.0, 4.253], [8.019, 4.01, 4.253], [8.019, 8.019, 4.253], [8.019, 0.0, 4.253], [4.01, 6.038, 5.688], [4.019, 10.011, 5.705], [4.018, 1.988, 5.621], [7.97, 6.02, 5.641], [8.008, 10.024, 5.717], [7.995, 1.989, 5.665], [2.018, 2.003, 7.003], [1.943, 6.128, 7.019], [5.98, 1.876, 7.072], [6.027, 6.114, 7.136], [2.015, 9.99, 7.144], [6.001, 9.958, 7.18], [5.79, 3.965, 8.28], [1.935, 4.036, 8.414], [2.29, 0.102, 8.512], [1.84, 7.971, 8.603], [6.029, 11.956, 8.612], [6.01, 8.039, 8.754], [7.774, 3.933, 9.617], [0.186, 11.86, 9.75], [3.98, 4.695, 9.905], [3.838, 7.239, 9.826], [0.01, 7.865, 10.415], [4.155, 11.661, 10.384], [2.298, 2.283, 10.555], [4.758, 2.268, 11.086], [1.381, 10.157, 11.033], [6.885, 5.668, 11.047], [7.856, 1.915, 11.155], [3.086, 7.494, 12.26], [3.585, 10.288, 12.701], [6.388, 10.28, 12.948], [0.925, 5.892, 12.92], [3.528, 1.085, 12.992], [0.6, 8.704, 12.871], [0.888, 0.048, 12.986], [6.034, 7.607, 12.962], [3.726, 4.21, 13.0], [1.14, 3.065, 13.089], [6.29, 2.143, 13.207], [6.354, 4.831, 13.31], [2.392, 11.041, 15.163], [7.723, 6.959, 15.237], [2.47, 7.987, 15.061], [5.122, 8.957, 15.24], [2.4, 2.002, 15.256], [2.387, 4.996, 15.293], [5.107, 11.995, 15.172], [5.028, 3.018, 15.379], [7.729, 1.035, 15.32], [7.814, 9.948, 15.257], [5.035, 5.955, 15.382], [7.782, 3.994, 15.379], [6.419, 1.964, 17.565], [6.438, 8.011, 17.529], [3.726, 3.984, 17.588], [1.084, 12.006, 17.514], [3.762, 10.002, 17.454], [1.082, 6.037, 17.524], [1.087, 2.985, 17.571], [1.11, 8.99, 17.453], [6.413, 5.021, 17.574], [3.765, 0.953, 17.494], [6.426, 11.004, 17.476], [3.722, 7.048, 17.506], [5.084, 11.986, 19.726], [5.122, 6.034, 19.812], [2.41, 1.949, 19.775], [7.786, 10.021, 19.759], [2.414, 8.016, 19.732], [7.748, 4.001, 19.803], [7.772, 0.949, 19.784], [7.788, 7.019, 19.843], [5.072, 2.994, 19.814], [2.418, 10.986, 19.763], [5.124, 8.972, 19.765], [2.429, 5.054, 19.831]]}}], "notes_on_the_results": {"notes": ["in cells 1, 2 and 3 the two interfaces together are rich in the semiconductor's anions, as the search could choose among a face's endings and add atoms; a real contact with fewer to draw on could have another barrier", "at electron barriers under 0.23 eV the Fermi level is inside r²SCAN's own conduction band, whose electrons may hold the barrier up", "in 1 of its 3 cells the two crystals have mixed, so the interface isn't abrupt: the barrier there is that of the mixed layer found, and not of the contact's own crystal and face, and the interface energy includes the heat of that reaction, as far as this thin cell and short search let it go", "the search could add or remove atoms at the chemical potentials given, as if from a reservoir, and the interface energy includes what that gained; had the two crystals been their only source, with pure elements left over, the same cells would give 1.44 J/m², or less if those elements reacted in turn", "the calculated gap is 0.2 to 0.4 eV narrower than the measured one"]}, "run_times": ["structure search with the learned potential PET-MAD, 4 runs (160 to 174 atoms): 683 to 1,025 s each on 16 vCPUs (AMD EPYC).", "r²SCAN relaxation in our DFT code, 3 runs (160 to 169 atoms): 291 to 741 s each on 16 vCPUs (AMD EPYC).", "r²SCAN single point in our DFT code (160 atoms): 772 s on 60 vCPUs (Intel Xeon).", "r²SCAN single point in our DFT code, 2 runs (167 to 169 atoms): 109 to 246 s each on 60 vCPUs (AMD EPYC, Intel Xeon)."]}